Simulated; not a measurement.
{"material": "amorphous Si₆₄Mg₃₆ oxynitride with 29% N", "nominal_atomic_percent": {"Mg": 14.8, "N": 17.08, "O": 41.81, "Si": 26.31}, "how_its_cells_were_made": "The learned potential PET-MAD-S 1.6 cooled 6 melts of about 98 atoms (starting temperature 3800 to 4200 K) at 83 to 93 K/ps, with its pressure corrected to DFT's, to 45% of their starting temperature, and then to 300 K in a few ps. VASP, in r²SCAN+rVV10 without spin, then relaxed each glass's atoms and volume at 0 K. Springs kept the hot anions from pairing. So fast a quench leaves more disorder than a real glass has, and the composition may really crystallise or unmix.", "cell": "Number 6 of 6. One cell's values scatter about the glass's.", "atoms_in_the_cell": {"Mg": 15, "N": 16, "O": 41, "Si": 25}, "structure": {"method": "A learned potential's quench, last relaxed in r²SCAN+rVV10 by our DFT code.", "cubic_cell_side_angstrom": 10.44, "positions_angstrom": {"Mg": [[1.62, 0.42, 1.07], [3.02, 5.89, 2.22], [2.7, 7.43, 7.83], [8.0, 6.24, 5.7], [6.39, 0.83, 8.32], [7.37, 9.21, 0.78], [9.08, 3.09, 7.43], [4.1, 2.23, 8.17], [4.84, 7.24, 9.93], [7.96, 10.38, 5.72], [5.49, 8.55, 4.61], [10.31, 9.17, 9.48], [3.14, 0.06, 6.44], [2.6, 8.1, 4.65], [8.88, 1.6, 2.61]], "N": [[9.71, 0.07, 3.53], [6.91, 7.71, 9.69], [7.21, 6.04, 1.45], [10.03, 6.8, 5.81], [4.09, 7.96, 6.07], [4.38, 6.17, 8.17], [0.54, 3.14, 8.13], [7.87, 2.24, 8.99], [4.9, 4.84, 2.81], [5.56, 3.51, 8.65], [3.7, 9.27, 3.45], [6.3, 0.11, 4.47], [0.43, 8.31, 3.63], [9.46, 5.8, 3.33], [5.94, 2.96, 4.82], [1.89, 6.15, 4.14]], "O": [[9.47, 1.84, 0.69], [4.67, 0.67, 9.34], [8.38, 10.11, 9.9], [1.95, 0.13, 9.55], [8.92, 7.97, 8.0], [0.19, 9.49, 1.03], [7.38, 0.67, 1.88], [4.07, 7.36, 1.38], [0.94, 8.37, 7.85], [2.0, 5.09, 6.69], [3.76, 1.15, 4.86], [7.17, 7.18, 4.09], [7.71, 5.02, 9.38], [3.32, 3.9, 4.78], [3.03, 3.95, 8.84], [3.7, 8.62, 9.06], [5.81, 9.23, 1.98], [6.66, 7.13, 6.95], [9.69, 9.45, 6.01], [8.53, 3.23, 3.79], [2.43, 1.43, 7.61], [4.83, 5.27, 0.14], [9.49, 6.81, 10.34], [1.69, 9.82, 5.36], [8.6, 8.22, 2.12], [3.45, 9.86, 0.89], [5.29, 5.49, 5.54], [1.13, 5.8, 8.94], [1.45, 6.07, 1.11], [8.1, 4.35, 6.12], [7.04, 9.66, 7.44], [1.43, 2.27, 0.05], [0.15, 3.27, 2.36], [10.09, 4.37, 0.11], [10.23, 0.78, 8.79], [5.16, 1.15, 6.81], [8.17, 1.84, 6.03], [6.61, 3.53, 0.79], [4.75, 1.16, 2.54], [2.04, 1.04, 2.79], [0.53, 3.96, 4.78]], "Si": [[7.3, 8.2, 8.08], [4.5, 4.73, 9.0], [6.11, 0.3, 2.76], [1.24, 1.66, 8.73], [7.6, 3.12, 5.22], [0.25, 6.73, 4.25], [10.12, 8.05, 6.89], [1.59, 4.43, 8.12], [7.86, 6.38, 10.28], [3.51, 10.06, 9.69], [0.18, 3.03, 0.75], [6.94, 3.54, 9.59], [4.88, 4.33, 4.42], [0.25, 9.73, 4.67], [9.96, 9.16, 2.46], [1.97, 4.75, 5.09], [5.87, 4.86, 1.45], [5.01, 6.66, 6.67], [9.9, 4.15, 3.56], [8.04, 6.76, 2.78], [8.9, 1.16, 9.72], [3.41, 0.55, 3.36], [5.36, 1.38, 5.23], [4.18, 8.83, 1.93], [0.39, 5.83, 10.42]]}}, "density": {"method": "The volume that VASP's r²SCAN+rVV10 gave after the learned potential's quench.", "known_error": "It was 4% from the measured density (root mean square) in 45 oxide glasses and dense films.", "g_per_cm3": 2.84}, "thermal_conductivity": {"method": "Calculated by the harmonic theory of Allen and Feldman, in r²SCAN+rVV10 without spin, by our plane-wave PAW DFT code. That relaxed the cell's atoms again at its volume, to 0.003 eV/Å, and found its force constants by perturbation theory, at 500 eV and Γ. They were interpolated to 4×4×4 wavevectors, with the long-ranged forces of the Born charges. A mode's diffusivity sums its couplings to the others by the heat flux, and we gave that sum's delta function a Gaussian's standard deviation of 1.5 meV, which is four spacings of the lower half of the modes. The modes have Bose–Einstein statistics, and the structure is frozen at every temperature. Anharmonicity, the long free paths of sound waves, any electrons' heat and a film's interfaces are left out.", "known_error": "It usually reads low, and it failed its check on films. For about 55 bulk oxide glasses at room temperature, it gave a median 0.8 of the measured value, and 0.65 to 1.1 for eight in ten. About a quarter of those were measured as diffusivities, which we multiplied by our own heat capacities. For 19 oxide and nitride films the median was 0.8 too, but that range was 0.5 to 1.6, and it predicted the changes between one laboratory's films no better than assuming none. In–Zn and In–Ga–Zn oxides read 0.45 to 0.75, and no oxide of Hf or Zr could be checked. Other temperatures are nearly unchecked, and the cold values can be much lower still, as Si₃N₄'s was at 100 K.", "at_300_k_w_per_m_k": 1.11, "along_x_y_and_z_at_300_k_w_per_m_k": [1.18, 0.963, 1.18], "by_temperature_w_per_m_k": {"100 K": 0.482, "150 K": 0.725, "200 K": 0.897, "250 K": 1.02, "300 K": 1.11, "400 K": 1.23, "500 K": 1.3, "600 K": 1.34}}, "dielectric_response": {"method": "Perturbation theory in r²SCAN+rVV10 by our DFT code, on a shifted 2×2×2 mesh, with the ions' part from the harmonic modes at Γ. One soft mode can dominate that part in a cell.", "known_error": "These weren't themselves checked against measurements. In 356 oxide cells both constants were a median 2% above those of a method in VASP, whose static constant erred by about 25% against measured oxides. That one was 1.6 to 1.8 times too high for five of nine films with much La or Zr, and only 0.4 to 0.6 of the four highest measured constants, those of Nb₂O₅, SrTa₂O₆, LaLuO₃ and a bismuth borate.", "electronic_dielectric_constant": 2.93, "static_dielectric_constant": 8.16, "mean_born_charges_e": {"Mg": 2.05, "N": -2.12, "O": -1.81, "Si": 3.1}}, "run_times": ["r²SCAN+rVV10 relaxation, perturbation theory with a field and Allen–Feldman sums in our DFT code (97 atoms): 390 s on 16 vCPUs (AMD EPYC)."]}